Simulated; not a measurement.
{"formula": "Na3MgHP2O8", "space_group": "P-1", "property": "surface energy and band edges", "of": {"face": "(1 0 1)", "termination": "half a plane of NaH, with NaO at 0.20 Å beneath it as cut"}, "method": {"name": "r²SCAN on a slab, with HSE06 for the band edges that are marked so", "program": "dft", "known_error": "In our tests on ten faces, ionisation energies were on average 0.4 eV off in HSE06 and 0.8 in r²SCAN, and up to 1.1 and 1.7 too low (MgO), and seven faces' affinities 0.3 and 0.4 eV off on average, and up to 0.9 and 1.2; the surface energy is untested."}, "notes": ["The band edges are the crystal's own, and leave out the face's states in the gap.", "The cut leaves half of one plane on each side, and a face that ends in a whole plane can have very different values.", "The cut breaks 20.8 Na–O (2.29 to 2.89 Å), 4.6 Mg–O (2.13 Å) and 2.3 H–O (1.20 Å) bonds per nm², for the two new faces together.", "The slab is bare and stoichiometric. A learned potential (PET-OMat) chose its cut and starting positions, from which r²SCAN relaxed it, with its middle held. A reconstruction may have been missed.", "The remaining notes are on the crystal's structure and ground state.", "The gap in r²SCAN is typically 20 to 30% too narrow, by our tests."], "caution": "Some of these results are doubtful; see the notes after them.", "values": {"surface_energy_J_per_m2": 0.52, "ionisation_energy_eV": 5.91, "electron_affinity_eV": 0.07, "ionisation_energy_hse06_eV": 6.75, "electron_affinity_hse06_eV": -0.19, "filled_surface_states_above_valence_top_eV": 0.16, "tensile_surface_stress_averaged_over_directions_N_per_m": 0.7, "outer_atoms_move_out_from_slab_middle_A": {"H": -0.81, "Na": -0.6}}, "structure": {"cell": {"a": 5.148, "b": 5.196, "c": 6.806, "alpha": 90.42, "beta": 91.74, "gamma": 117.17}, "sites": [["Na", "1a", 0, 0, 0], ["Na", "2i", 0.3375, 0.7029, 0.713], ["Mg", "1b", 0, 0, 0.5], ["H", "1c", 0, 0.5, 0], ["P", "2i", 0.3384, 0.6451, 0.2568], ["O", "2i", 0.2114, 0.3177, 0.2887], ["O", "2i", 0.2146, 0.783, 0.4006], ["O", "2i", 0.2414, 0.6863, 0.0428], ["O", "2i", 0.3269, 0.2078, 0.7275]], "relaxed_in": "r²SCAN", "starting_structure": "a measured one from the Crystallography Open Database", "slab": {"atoms": 150, "thickness_A": 18.7, "surface_cell": {"a": 5.2, "b": 16.7, "gamma": 92.0}}}, "ground_state": {"method": "r²SCAN", "program": "dft", "energy_above_hull_meV_per_atom": 0, "magnetic_order": "none"}, "notes_on_the_results": {"notes": ["Relaxing moves H atoms by up to 1.6 Å, so the values are of a face that has rearranged, and may no longer end as it was cut.", "The slab's lowest empty level lies 0.6 eV below the crystal's conduction band. It isn't counted as a state of the face, since it is bound by under 0.7 eV, if at all, and so probably spreads into the vacuum."]}, "run_times": {"this_property": ["The learned potential PET-OMat, first guess at the structure, which DFT may not use (15 atoms): 10 s on 4 vCPUs (AMD EPYC).", "The learned potential PET-OMat, screening and relaxations of candidate slabs, 3 runs (at most 128 atoms): from 2.6 min (1 face) to 18 min (16 faces) on 16 vCPUs (Intel Xeon), summing to 24 min.", "r²SCAN relaxation in a fixed cell, 6 runs (cell with vacuum): from 34 s (90 atoms, 4 k-points, 6 steps) to 91 s (150 atoms, 6 k-points, 10 steps) on 16 vCPUs (AMD EPYC), summing to 5.7 min.", "r²SCAN single point, 12 runs: from 4 s (30 atoms, 36 k-points) to 81 s (150 atoms, 8 k-points, cell with vacuum) on 16 vCPUs (AMD EPYC), summing to 5.2 min.", "r²SCAN single point with band energies, 3 runs (cell with vacuum): from 53 s (90 atoms, 12 k-points, bands at 22 k-points) to 3.2 min (150 atoms, 8 k-points, bands at 22 k-points) on 16 vCPUs (AMD EPYC), summing to 5.2 min.", "r²SCAN single point with band energies (15 atoms, 48 k-points, bands at 1 k-point): 10 s on 4 vCPUs (AMD EPYC).", "HSE06 single point with band energies (15 atoms, 48 k-points, bands at 1 k-point): 8 s on 16 vCPUs (AMD EPYC).", "HSE06 single point, 3 runs (cell with vacuum): from 68 s (60 atoms, 6 k-points) to 99 s (90 atoms, 3 k-points) on 16 vCPUs (AMD EPYC), summing to 4.2 min.", "Together these used 12 vCPU-hours.", "These runs were for 3 cuts of its faces together."]}}